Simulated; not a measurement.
{"material": "amorphous Ti₈₉Si₁₁ oxide", "nominal_atomic_percent": {"O": 66.67, "Si": 3.67, "Ti": 29.67}, "how_its_cells_were_made": "The learned potential PET-MAD-S 1.6 cooled 6 melts of about 100 atoms (starting temperature 2600 to 3300 K) at 58 to 72 K/ps, with its pressure corrected to DFT's, to 45% of their starting temperature, and then to 300 K in a few ps. VASP, in r²SCAN+rVV10 without spin, then relaxed each glass's atoms and volume at 0 K. Springs kept the hot anions from pairing. So fast a quench leaves more disorder than a real glass has, and the composition may really crystallise or unmix.", "cells": 6, "density": {"method": "The volume that VASP's r²SCAN+rVV10 gave after the learned potential's quench.", "known_error": "It was 4% from the measured density (root mean square) in 45 oxide glasses and dense films.", "g_per_cm3": 3.68}, "thermal_conductivity": {"method": "Calculated by the harmonic theory of Allen and Feldman, in r²SCAN+rVV10 without spin, by our plane-wave PAW DFT code. That relaxed each cell's atoms again at its volume, to 0.003 eV/Å, and found its force constants by perturbation theory, at 500 eV and Γ. They were interpolated to 4×4×4 wavevectors, with the long-ranged forces of the Born charges. A mode's diffusivity sums its couplings to the others by the heat flux, and we gave that sum's delta function a Gaussian's standard deviation of 1.2 to 1.3 meV, which is four spacings of the lower half of the modes. The modes have Bose–Einstein statistics, and the structure is frozen at every temperature. Anharmonicity, the long free paths of sound waves, any electrons' heat and a film's interfaces are left out.", "known_error": "It usually reads low, and it failed its check on films. For about 55 bulk oxide glasses at room temperature, it gave a median 0.8 of the measured value, and 0.65 to 1.1 for eight in ten. About a quarter of those were measured as diffusivities, which we multiplied by our own heat capacities. For 19 oxide and nitride films the median was 0.8 too, but that range was 0.5 to 1.6, and it predicted the changes between one laboratory's films no better than assuming none. In–Zn and In–Ga–Zn oxides read 0.45 to 0.75, and no oxide of Hf or Zr could be checked. Other temperatures are nearly unchecked, and the cold values can be much lower still, as Si₃N₄'s was at 100 K.", "numerical_tests": "In tests on three to fourteen oxide cells each, other k-points, a higher cutoff or HSE06 moved the value at 300 K by under 2%. Twice the atoms moved Al₂O₃'s by 2%, and SiO₂'s by −1 ± 8%. VASP's force constants, with our own sum, agreed within 3% in two cells.", "cautions": ["Some of these results are doubtful; see the notes after them."], "at_300_k_w_per_m_k": 1.1, "its_standard_error_over_the_cells": 0.007, "by_cell_at_300_k_w_per_m_k": {"1": 1.11, "2": 1.11, "3": 1.09, "4": 1.12, "5": 1.07, "6": 1.11}, "thermal_diffusivity_at_300_k_mm2_per_s": 0.439, "by_temperature_w_per_m_k": {"100 K": 0.495, "150 K": 0.724, "200 K": 0.892, "250 K": 1.01, "300 K": 1.1, "400 K": 1.22, "500 K": 1.28, "600 K": 1.32}, "notes_on_the_results": {"cautions": ["In cells 1 and 3, some interpolated modes away from Γ are imaginary, and are left out.", "In cell 1, halving or doubling the Gaussian changes the value at 100 K by 11%."]}}, "minimum_thermal_conductivity": {"method": "Cahill and Pohl's formula, for comparison, with the speeds of sound from Voigt's averages of VASP's r²SCAN+rVV10 elastic constants. For those a learned potential proposed how the ions follow a strain.", "known_error": "For about 75 oxides and nitrides, the value at 300 K was a median 1.0 times the measured one, and 0.7 to 1.6 for eight in ten. Such cells' Young's moduli average about a fifth under the measured ones, so the speeds are probably a tenth low.", "longitudinal_and_transverse_speeds_km_per_s": [6.01, 3.37], "at_300_k_w_per_m_k": 1.2, "at_high_temperature_w_per_m_k": 1.4}, "thermodynamics": {"method": "Our harmonic sums over the same r²SCAN+rVV10 modes of our DFT code, at constant volume.", "known_error": "They weren't checked against measurements. They leave out anharmonicity, expansion, the glass transition and the configurational entropy.", "heat_capacity_j_per_g_k": {"100 K": 0.243, "150 K": 0.395, "200 K": 0.518, "250 K": 0.612, "300 K": 0.683, "400 K": 0.778, "500 K": 0.833, "600 K": 0.868}, "vibrational_entropy_at_300_k_j_per_k_and_mole_of_atoms": 16.7, "zero_point_energy_mev_per_atom": 78.2}, "vibrations": {"method": "Our sums over the same harmonic r²SCAN+rVV10 modes and Allen–Feldman diffusivities of our DFT code, with the cells pooled. A participation ratio is 1 where all atoms share a mode's energy equally.", "known_error": "They weren't checked against measurements. In four cells of various glasses, VASP's wavenumbers agreed within about 5 cm⁻¹ (root mean square). So small a cell describes the lowest band poorly, and overstates a localised mode's participation ratio.", "columns": ["per cent of the modes", "their mean diffusivity in mm²/s", "per cent of the conductivity at 300 K", "their mean participation ratio at Γ", "per cent of the infrared intensity at Γ, by the Born charges of every cell"], "by_wavenumber_per_cm": {"0 to 100": [4.9, 0.866, 13.4, 0.37, 0.7], "100 to 200": [15.1, 0.546, 25.2, 0.44, 3.5], "200 to 300": [17.5, 0.453, 22.6, 0.47, 11.5], "300 to 400": [15.2, 0.389, 15.1, 0.46, 18.7], "400 to 500": [13.5, 0.324, 9.7, 0.42, 18.6], "500 to 600": [11.6, 0.299, 6.5, 0.39, 19.3], "600 to 700": [8.2, 0.279, 3.5, 0.32, 10.3], "700 to 800": [5.2, 0.324, 2.0, 0.27, 6.5], "800 to 900": [4.2, 0.328, 1.3, 0.19, 4.9], "900 to 1000": [3.3, 0.221, 0.5, 0.11, 3.8], "1000 to 1100": [1.3, 0.153, 0.1, 0.05, 1.8], "1100 to 1200": [0.1, 0.028, 0.0, 0.02, 0.1], "1200 to 1300": [0.1, 0.034, 0.0, 0.02, 0.1]}}, "dielectric_response": {"method": "Perturbation theory in r²SCAN+rVV10 by our DFT code, on a shifted 2×2×2 mesh, with the ions' part from the harmonic modes at Γ. One soft mode can dominate that part in a cell, so these are medians over every cell.", "known_error": "These weren't themselves checked against measurements. In 356 oxide cells both constants were a median 2% above those of a method in VASP, whose static constant erred by about 25% against measured oxides. That one was 1.6 to 1.8 times too high for five of nine films with much La or Zr, and only 0.4 to 0.6 of the four highest measured constants, those of Nb₂O₅, SrTa₂O₆, LaLuO₃ and a bismuth borate.", "electronic_dielectric_constant": 5.04, "static_dielectric_constant": 24.8, "mean_born_charges_e": {"O": -2.52, "Si": 4.09, "Ti": 5.16}}, "run_times": ["r²SCAN+rVV10 relaxation, perturbation theory with a field and Allen–Feldman sums in our DFT code, 6 runs (99 to 102 atoms): 499 to 578 s each on 16 vCPUs (AMD EPYC)."]}